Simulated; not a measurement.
{"formula": "Rb2GeSi3O9", "space_group": "P6_3/m", "property": "Seebeck coefficient against doping and temperature", "of": {"carriers": "electrons"}, "method": {"name": "Boltzmann equation at a constant relaxation time, on HSE06's bands with spin–orbit coupling, as our own script fitted them to its levels and r²SCAN's", "program": "The DFT code and BoltzTraP2 26.3.1", "known_error": "In our only tests with gaps over 1 eV in r²SCAN, on three oxides and TiCoSb, whose gaps reach 2.2 eV, it fell short of all 14 measured coefficients, typically by a third. Our checks add no k-points between the lines that a note describes, so a value can occasionally be off by several times what they show, above all where many bands cross near an edge, as in a supercell."}, "notes": ["Each mass is that of one parabolic band with as many electrons and the same conductivity or Seebeck coefficient.", "The values without an axis are for grains of all orientations side by side.", "While one sign of carrier conducts, the coefficient depends on how the relaxation time changes with energy, and not on its length. The second set of values has scattering in proportion to the density of states, which in doped crystals missed measurements by more, nearly always falling short, and sometimes had the wrong sign.", "The highest power factor is sought among the dopings of 10¹⁷ to 10²¹ per cm³ that give the coefficient the carriers' own sign, and leave the Fermi level within 0.5 eV of the gap.", "Doping only moves the Fermi level in the static crystal's bands, which is crude at 10²¹ per cm³. Phonon drag and polarons are left out, and whether the crystal can be so doped or so heated isn't calculated.", "The remaining notes are on the crystal's structure and ground state.", "The gap in r²SCAN is typically 20 to 30% too narrow, by our tests."], "caution": "Some of these results are doubtful; see the notes after them.", "structure": {"cell": {"a": 6.828, "c": 9.753}, "sites": [["Rb", "4f", "1/3", "2/3", 0.0595], ["Ge", "2b", 0, 0, 0], ["Si", "6h", 0.3728, 0.1392, 0.25], ["O", "6h", 0.4988, 0.4175, 0.25], ["O", "12i", 0.034, 0.7919, 0.6092]], "relaxed_in": "r²SCAN", "starting_structure": "a calculated one from the Materials Cloud three-dimensional crystals database, as copied in the data set Massive Atomic Diversity"}, "values": {"net_doping_per_cm3": [1e+18, 1e+19, 1e+20, 1e+21], "seebeck_coefficient_microvolt_per_K": {"300 K": [-387, -198, -61, null], "600 K": [-477, -282, -112, null], "900 K": [-531, -334, -153, null]}, "seebeck_coefficient_with_scattering_by_density_of_states_microvolt_per_K": {"300 K": [-343, -158, -38, null], "600 K": [-430, -237, -77, null], "900 K": [-481, -286, -110, null]}, "seebeck_coefficient_by_axis_microvolt_per_K": {"a": {"300 K": [-387, -198, -61, null], "600 K": [-477, -282, -112, null], "900 K": [-530, -334, -152, null]}, "c": {"300 K": [-387, -198, -61, null], "600 K": [-478, -283, -113, null], "900 K": [-532, -336, -155, null]}}, "conductivity_over_relaxation_time_1e18_per_ohm_m_s": {"300 K": [0.064, 0.63, 6.0, null], "600 K": [0.062, 0.62, 5.9, null], "900 K": [0.06, 0.6, 5.8, null]}, "conductivity_over_relaxation_time_by_axis_1e18_per_ohm_m_s": {"a": {"300 K": [0.059, 0.59, 5.6, null], "600 K": [0.058, 0.57, 5.5, null], "900 K": [0.056, 0.56, 5.4, null]}, "c": {"300 K": [0.072, 0.71, 6.9, null], "600 K": [0.07, 0.7, 6.8, null], "900 K": [0.068, 0.68, 6.6, null]}}, "fermi_level_above_the_conduction_band_bottom_eV": {"300 K": [-0.05, 0.02, 0.17, null], "600 K": [-0.16, -0.03, 0.16, null], "900 K": [-0.29, -0.1, 0.13, null]}, "conductivity_mass_in_electron_masses": {"300 K": [0.44, 0.45, 0.47, null], "600 K": [0.46, 0.46, 0.48, null], "900 K": [0.47, 0.47, 0.49, null]}, "seebeck_mass_in_electron_masses": {"300 K": [0.44, 0.44, 0.44, null], "600 K": [0.44, 0.44, 0.45, null], "900 K": [0.45, 0.45, 0.45, null]}, "highest_power_factor_over_relaxation_time_1e10_W_per_m_K2_s": {"300 K": 2.8, "600 K": 7.6, "900 K": 14}, "doping_at_that_power_factor_per_cm3": {"300 K": 3e+19, "600 K": 7e+19, "900 K": 1e+20}, "seebeck_coefficient_at_that_power_factor_microvolt_per_K": {"300 K": -130, "600 K": -134, "900 K": -135}, "gap_of_these_bands_eV": 6.26}, "ground_state": {"method": "r²SCAN", "program": "dft", "energy_above_hull_meV_per_atom": 0, "magnetic_order": "none"}, "notes_on_the_results": {"notes": ["The bands are r²SCAN's, corrected by a fit to HSE06's own levels at 36 k-points. Near the edges the fit misses a point that is left out of it by about 2 meV, on average.", "The bands have a gap of 6.26 eV, against a gap of 5.16 eV in r²SCAN with spin–orbit coupling.", "Within 0.3 eV of their bottom, the conduction bands have minima at Γ (one valley).", "The sums count the calculated bands' states within 1.2 eV of the band edges, with BoltzTraP2's limit on the Fermi function's argument (fd._FD_XMAX) set to 60. For the second set, our script finds the mean squared velocity at each energy in bins of 0.005 meV, on up to eight randomly shifted k-meshes.", "BoltzTraP2 interpolated the bands from 261 k-points that symmetry leaves distinct, and misses further points near the edges by about 1 meV. The crystal's lattice planes lie up to 9.8 Å apart, so each k-point near a band edge was put on a line of 16 across the zone, at right angles to those planes. As a check, the sums were repeated with lines of half as many, and with a Fourier series that is smoother from one line to the next, each time with other random shifts. That changes the given tables of Seebeck coefficients and conductivities by 3% or less, with a coefficient's size taken as at least 86 μV/K and at most 500.", "A null Seebeck coefficient at one doping is where the Fermi level would lie over 0.5 eV beyond the gap, which wasn't calculated."]}, "run_times": {"this_property": ["r²SCAN+SOC single point with band energies, 6 runs (30 atoms, 48 k-points): from 15 s (bands at 6 k-points) to 61 s (bands at 55 k-points) on 16 vCPUs (Intel Xeon), summing to 3.2 min.", "Gaussian-process model of a hybrid's correction to the bands, 3 runs: 1 to 2 s each on 4 vCPUs (AMD EPYC), summing to 4 s.", "HSE06+SOC single point with band energies, 5 runs (30 atoms, 18 k-points, bands at 6 k-points, light settings): 1.7 to 3.9 min each on 32 vCPUs, summing to 13 min.", "r²SCAN+SOC single point with band energies, 2 runs (30 atoms, 48 k-points, bands at 79 k-points): 74 s to 2.4 min each on 16 vCPUs (Intel Xeon).", "BoltzTraP2, band interpolation and Boltzmann transport, 3 runs (30 atoms, 15 bands): from 24 s to 34 s (both of those: 261 irreducible k-points) on 4 vCPUs (Intel Xeon), summing to 86 s.", "BoltzTraP2, band interpolation and search for valleys (30 atoms, 15 bands, 109 irreducible k-points): 3 s on 4 vCPUs (Intel Xeon).", "Together these used 9.1 vCPU-hours."]}}